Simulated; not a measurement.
{"formula": "KLiN2H4S2O6", "space_group": "P2_1", "property": "phonon spectrum", "method": {"name": "harmonic phonons by finite displacements in r²SCAN", "program": "The DFT code for the forces and phonopy 4.13 for the dynamical matrices, with our own scripts for the force constants, their interpolation and the sums", "known_error": "In our tests of r²SCAN on insulators without moments, the highest optical frequency at Γ, without any longitudinal shift, was typically 1.3% from the measured one (91 crystals) and the entropy at 298 K 1.2% (62), with nine in ten within about 6 and 4%, but one soft polar mode was 30% too low. Those tests had phonopy's usual interpolation, and not this one, which hasn't been tested against measurement. It's least sure for the softest sound waves, which it can make too stiff or too soft, and so for the displacements, above all in layers, chains or molecules."}, "notes": ["The force constants are from frozen waves at 8 distinct wavevectors, on a superlattice that is at least 10 Å across.", "The LO–TO splitting is from Born charges and ε∞ found by perturbation theory with r²SCAN.", "The optical frequencies at Γ are without the shift of the longitudinal modes.", "The sums over the modes are given whether or not the crystal survives to each temperature, and leave out anharmonicity and thermal expansion.", "An instability between the calculated wavevectors could be missed, as could a weak one to a uniform strain.", "The Debye temperature is that of a Debye spectrum with the same mean frequency, and can lie far from the usual one, which rests on the sound waves.", "Wavevectors q are in the reciprocal axes of the conventional cell.", "The remaining notes are on the crystal's structure and ground state.", "The gap in r²SCAN is typically 20 to 30% too narrow, by our tests."], "structure": {"cell": {"a": 5.18, "b": 8.461, "c": 8.836, "beta": 105.15}, "sites": [["K", "2a", 0.2039, 0, 0.0379], ["Li", "2a", 0.0979, 0.6892, 0.6581], ["N", "2a", 0.4128, 0.3092, 0.7375], ["N", "2a", 0.4462, 0.4518, 0.4266], ["H", "2a", 0.3268, 0.5476, 0.4291], ["H", "2a", 0.3569, 0.9827, 0.5408], ["H", "2a", 0.46, 0.3397, 0.6356], ["H", "2a", 0.4897, 0.2011, 0.7771], ["S", "2a", 0.0857, 0.308, 0.7055], ["S", "2a", 0.3608, 0.3701, 0.25], ["O", "2a", 0.0022, 0.4734, 0.6789], ["O", "2a", 0.0339, 0.7116, 0.4337], ["O", "2a", 0.0334, 0.243, 0.8465], ["O", "2a", 0.0777, 0.3307, 0.2264], ["O", "2a", 0.4033, 0.4822, 0.1333], ["O", "2a", 0.4727, 0.7288, 0.738]], "relaxed_in": "r²SCAN", "starting_structure": "a measured one from the Crystallography Open Database"}, "values": {"has_imaginary_modes": false, "highest_frequency_cm-1": 3497, "optical_frequencies_at_gamma_cm-1": [56, 62, 64, 75, 76, 83, 88, 96, 97, 108, 109, 111, 113, 117, 120, 129, 131, 136, 139, 145, 149, 165, 175, 176, 185, 187, 191, 351, 352, 370, 372, 379, 387, 403, 406, 411, 416, 424, 433, 438, 446, 527, 529, 546, 551, 556, 559, 578, 581, 581, 585, 586, 586, 591, 594, 611, 617, 777, 788, 805, 807, 887, 913, 951, 966, 1054, 1061, 1068, 1068, 1118, 1125, 1170, 1172, 1181, 1194, 1211, 1218, 1234, 1243, 1274, 1287, 1590, 1594, 1605, 1611, 3305, 3309, 3370, 3372, 3413, 3422, 3490, 3491], "highest_longitudinal_frequency_at_gamma_cm-1": 3497, "frequencies_at_zone_boundary_cm-1": {"q = (0, 1/2, 0)": [41, 41, 47, 47, 73, 73, 81, 81, 87, 87, 95, 95, 104, 104, 109, 109, 118, 118, 124, 124, 133, 133, 149, 149, 171, 171, 176, 176, 197, 197, 353, 353, 373, 373, 385, 385, 406, 406, 412, 412, 432, 432, 457, 457, 527, 527, 548, 548, 557, 557, 579, 579, 584, 584, 588, 588, 591, 591, 616, 616, 782, 782, 807, 807, 900, 900, 960, 960, 1059, 1059, 1069, 1069, 1122, 1122, 1174, 1174, 1187, 1187, 1221, 1221, 1262, 1262, 1280, 1280, 1592, 1592, 1609, 1609, 3307, 3307, 3372, 3372, 3422, 3422, 3491, 3491], "q = (0, 0, 1/2)": [43, 44, 50, 51, 60, 64, 68, 68, 79, 90, 91, 97, 98, 102, 108, 115, 117, 126, 128, 130, 139, 145, 150, 152, 162, 170, 176, 180, 195, 206, 351, 351, 369, 372, 380, 388, 404, 405, 411, 416, 436, 436, 438, 446, 529, 530, 546, 552, 555, 559, 579, 580, 581, 582, 588, 590, 592, 595, 619, 622, 781, 794, 807, 823, 888, 915, 951, 967, 1054, 1063, 1069, 1075, 1118, 1125, 1170, 1171, 1183, 1212, 1216, 1217, 1238, 1238, 1288, 1297, 1591, 1594, 1606, 1611, 3306, 3312, 3369, 3372, 3414, 3424, 3490, 3492], "q = (1/2, 0, 0)": [44, 62, 63, 74, 79, 80, 82, 85, 88, 95, 96, 101, 108, 111, 113, 116, 121, 123, 131, 134, 149, 151, 154, 160, 167, 169, 175, 180, 181, 182, 354, 360, 369, 372, 393, 397, 397, 397, 400, 409, 416, 416, 442, 443, 522, 526, 545, 550, 559, 561, 581, 583, 584, 586, 590, 594, 598, 608, 608, 617, 767, 776, 835, 842, 888, 901, 945, 962, 1055, 1057, 1075, 1081, 1122, 1129, 1155, 1159, 1180, 1189, 1218, 1218, 1261, 1276, 1290, 1301, 1588, 1597, 1603, 1611, 3306, 3310, 3370, 3372, 3412, 3420, 3492, 3496], "q = (1/2, 0, 1/2)": [51, 62, 65, 71, 74, 83, 85, 88, 94, 94, 98, 101, 105, 106, 109, 117, 121, 124, 136, 138, 143, 144, 152, 156, 165, 168, 179, 181, 182, 187, 353, 359, 370, 372, 393, 396, 397, 398, 399, 410, 416, 417, 441, 445, 521, 523, 544, 549, 560, 564, 581, 581, 586, 587, 591, 592, 598, 607, 610, 619, 766, 778, 836, 838, 890, 901, 945, 963, 1055, 1057, 1075, 1081, 1121, 1128, 1155, 1160, 1175, 1189, 1217, 1218, 1265, 1276, 1293, 1299, 1588, 1596, 1603, 1612, 3306, 3311, 3370, 3371, 3413, 3419, 3492, 3495], "q = (0, 1/2, 1/2)": [51, 51, 60, 60, 68, 68, 70, 70, 81, 81, 89, 89, 100, 100, 108, 108, 120, 120, 127, 127, 142, 142, 144, 144, 170, 170, 183, 183, 191, 191, 352, 352, 373, 373, 382, 382, 405, 405, 414, 414, 434, 434, 454, 454, 527, 527, 549, 549, 557, 557, 575, 575, 584, 584, 591, 591, 592, 592, 620, 620, 786, 786, 810, 810, 899, 899, 961, 961, 1058, 1058, 1072, 1072, 1122, 1122, 1173, 1173, 1192, 1192, 1220, 1220, 1250, 1250, 1287, 1287, 1592, 1592, 1609, 1609, 3309, 3309, 3372, 3372, 3420, 3420, 3491, 3491], "q = (1/2, 1/2, 1/2)": [53, 53, 66, 66, 73, 73, 81, 81, 87, 87, 99, 99, 106, 106, 115, 115, 129, 129, 133, 133, 147, 147, 163, 163, 170, 170, 174, 174, 186, 186, 355, 355, 372, 372, 395, 395, 398, 398, 403, 403, 420, 420, 442, 442, 522, 522, 546, 546, 562, 562, 580, 580, 586, 586, 592, 592, 602, 602, 615, 615, 772, 772, 836, 836, 894, 894, 955, 955, 1055, 1055, 1076, 1076, 1123, 1123, 1159, 1159, 1182, 1182, 1220, 1220, 1261, 1261, 1304, 1304, 1590, 1590, 1609, 1609, 3309, 3309, 3371, 3371, 3416, 3416, 3493, 3493], "q = (1/2, 1/2, 0)": [61, 61, 69, 69, 73, 73, 80, 80, 89, 89, 97, 97, 102, 102, 114, 114, 121, 121, 138, 138, 151, 151, 155, 155, 170, 170, 179, 179, 185, 185, 356, 356, 372, 372, 396, 396, 397, 397, 403, 403, 419, 419, 442, 442, 524, 524, 547, 547, 560, 560, 581, 581, 584, 584, 594, 594, 602, 602, 613, 613, 771, 771, 837, 837, 894, 894, 955, 955, 1055, 1055, 1076, 1076, 1124, 1124, 1159, 1159, 1183, 1183, 1221, 1221, 1261, 1261, 1302, 1302, 1591, 1591, 1609, 1609, 3308, 3308, 3370, 3370, 3417, 3417, 3494, 3494]}, "dispersion_cm-1": {"(ζ, 0, 0)": {"ζ = 0": [0, 0, 0, 56, 62, 64, 75, 76, 83, 89, 97, 97, 109, 111, 112, 114, 120, "…", 3372, 3413, 3423, 3490, 3496], "ζ = 1/4*": [36, 43, 58, 61, 71, 72, 83, 87, 89, 91, 95, 101, 102, 109, 112, "…", 3372, 3413, 3421, 3491, 3496], "ζ = 1/2": [44, 62, 63, 74, 79, 80, 82, 85, 88, 95, 96, 101, 107, 111, 113, "…", 3372, 3412, 3420, 3492, 3496]}, "(0, ζ, 0)": {"ζ = 0": [0, 0, 0, 56, 62, 63, 75, 76, 86, 88, 96, 102, 108, 109, 113, 113, 117, 120, "…", 3375, 3421, 3422, 3491, 3491], "ζ = 1/4*": [24, 27, 45, 53, 57, 65, 79, 80, 85, 87, 97, 102, 106, 107, 111, "…", 3374, 3422, 3422, 3491, 3491], "ζ = 1/2": [41, 41, 47, 47, 73, 73, 81, 81, 87, 87, 95, 95, 104, 104, 109, 109, 118, 118, 124, 124, 133, 133, 149, 149, 171, 171, 176, 176, 197, 197, "…", 1609, 1609, 3307, 3307, 3372, 3372, 3422, 3422, 3491, 3491]}, "(0, 0, ζ)": {"ζ = 0": [0, 0, 0, 56, 62, 64, 76, 76, 83, 89, 97, 99, 108, 109, 111, 113, 120, "…", 3372, 3413, 3426, 3490, 3492], "ζ = 1/4*": [25, 26, 40, 57, 59, 64, 65, 75, 81, 88, 95, 98, 105, 109, 111, "…", 3372, 3413, 3425, 3490, 3492], "ζ = 1/2": [43, 45, 50, 51, 60, 64, 68, 69, 79, 90, 91, 97, 98, 102, 108, "…", 3372, 3414, 3424, 3490, 3492]}}, "density_of_states": {"bin_width_cm-1": 200, "percent_of_modes": [31, 7, 21, 5, 6, 10, 6, 2, 2, 0, 0, 0, 0, 0, 0, 0, 4, 4]}, "mean_frequency_cm-1": 808, "mean_frequency_by_element_cm-1": {"K": 118, "Li": 414, "N": 613, "H": 1718, "S": 664, "O": 494}, "debye_temperature_of_the_mean_frequency_K": 1549, "widest_gap_cm-1": 1693, "branch_groups": [{"branches": 30, "range_cm-1": [0, 206], "kinetic_energy_percent": {"O": 49, "K": 20, "N": 14, "S": 13}}, {"branches": 2, "range_cm-1": [350, 361], "kinetic_energy_percent": {"O": 43, "H": 35, "N": 11}}, {"branches": 12, "range_cm-1": [369, 465], "kinetic_energy_percent": {"Li": 40, "O": 34, "N": 15}}, {"branches": 2, "range_cm-1": [521, 531], "kinetic_energy_percent": {"H": 42, "O": 36, "N": 13}}, {"branches": 4, "range_cm-1": [543, 566], "kinetic_energy_percent": {"O": 61, "S": 17, "H": 14}}, {"branches": 10, "range_cm-1": [575, 623], "kinetic_energy_percent": {"O": 47, "H": 20, "N": 15, "S": 14}}, {"branches": 4, "range_cm-1": [766, 842], "kinetic_energy_percent": {"N": 47, "S": 24, "H": 18}}, {"branches": 2, "range_cm-1": [887, 916], "kinetic_energy_percent": {"H": 61, "N": 19, "S": 11}}, {"branches": 2, "range_cm-1": [945, 967], "kinetic_energy_percent": {"H": 70, "O": 13, "N": 13}}, {"branches": 4, "range_cm-1": [1054, 1085], "kinetic_energy_percent": {"O": 78, "S": 18}}, {"branches": 2, "range_cm-1": [1118, 1129], "kinetic_energy_percent": {"H": 65, "O": 23}}, {"branches": 10, "range_cm-1": [1155, 1304], "kinetic_energy_percent": {"O": 41, "S": 34, "H": 22}}, {"branches": 2, "range_cm-1": [1588, 1597], "kinetic_energy_percent": {"H": 92}}, {"branches": 2, "range_cm-1": [1603, 1612], "kinetic_energy_percent": {"H": 92}}, {"branches": 2, "range_cm-1": [3305, 3317], "kinetic_energy_percent": {"H": 95}}, {"branches": 2, "range_cm-1": [3369, 3375], "kinetic_energy_percent": {"H": 95}}, {"branches": 2, "range_cm-1": [3412, 3426], "kinetic_energy_percent": {"H": 91}}, {"branches": 2, "range_cm-1": [3490, 3497], "kinetic_energy_percent": {"H": 92}}], "zero_point_energy_meV_per_atom": 150.2, "vibrational_free_energy_meV_per_atom": {"50 K": 150, "100 K": 148, "200 K": 139, "298 K": 125, "600 K": 56, "1000 K": -81}, "vibrational_entropy_J_per_K_mol_atoms": {"50 K": 1.9, "100 K": 5.4, "200 K": 11.3, "298 K": 16.1, "600 K": 27.5, "1000 K": 37.8}, "isochoric_heat_capacity_J_per_K_mol_atoms": {"50 K": 3.6, "100 K": 6.6, "200 K": 10.6, "298 K": 13.6, "600 K": 18.8, "1000 K": 21.4}, "isochoric_specific_heat_at_298_K_J_per_g_K": 0.915, "mean_on_site_force_constant_N_per_m": {"K": 38, "Li": 75, "N": 707, "H": 259, "S": 1249, "O": 381}, "rms_displacement_along_one_axis_at_298_K_Å": {"K": 0.15, "Li": 0.136, "N": 0.146, "H": 0.202, "S": 0.12, "O": 0.157}, "rms_displacement_along_one_axis_at_0_K_Å": {"K": 0.066, "Li": 0.084, "N": 0.072, "H": 0.142, "S": 0.05, "O": 0.073}, "rms_displacement_by_axis_at_298_K_Å": {"K": {"a": 0.165, "b": 0.147, "c": 0.141}, "Li": {"a": 0.134, "b": 0.131, "c": 0.143}, "N": {"a": 0.142, "b": 0.152, "c": 0.145}, "H": {"a": 0.193, "b": 0.209, "c": 0.2}, "S": {"a": 0.118, "b": 0.116, "c": 0.126}, "O": {"a": 0.154, "b": 0.152, "c": 0.164}}}, "ground_state": {"method": "r²SCAN", "program": "dft", "energy_above_hull_meV_per_atom": 74, "magnetic_order": "none"}, "notes_on_the_results": {"notes": ["For the interpolation, each force constant, apart from the dipoles' part, which is summed by Ewald's method, is shared among its pair's periodic images, with weights that fall as the seventh power of their distance, and the shares are then adjusted to meet Born and Huang's conditions of rotational invariance and zero stress. That leaves the modes at the superlattice's own wavevectors as they were calculated.", "The zone's boundary is listed only where a wave doubles the cell. The softest mode there has 43% of its kinetic energy on O, 24% on S, 18% on K and 12% on N. O moves furthest.", "The dispersion's lines are in the reciprocal axes of the conventional cell, and run from Γ up to the wave that doubles the primitive cell. A point with * is interpolated, which is least sure for the lowest branches, and can make a real mode imaginary, or an imaginary one real. At ζ = 0 the longitudinal modes have their shift for that direction. Only the lowest and the highest modes are listed, and … stands for the rest."]}, "run_times": {"this_property": ["r²SCAN single point (32 atoms, 32 k-points): 33 s on 4 vCPUs (Intel Xeon).", "r²SCAN single point, 432 runs: from 6 s (32 atoms, 32 k-points) to 69 s (64 atoms, 16 k-points) on 16 vCPUs, summing to 2.5 h.", "r²SCAN DFPT permittivity and Born charges with their ground state (32 atoms, 24 k-points, further k-points of its own for the field's response): 31 s on 16 vCPUs (Intel Xeon).", "phonopy, phonon spectrum and thermal properties from given force constants (32 atoms): 9 s on 4 vCPUs (AMD EPYC).", "phonopy, phonon spectrum and thermal properties from given force constants (32 atoms): 1.7 min on 1 vCPU (Intel Xeon).", "phonopy, phonon density of states from given force constants (32 atoms): 29 s on 1 vCPU (Intel Xeon).", "phonopy, phonon dispersion from given force constants (32 atoms): 2 s on 1 vCPU (Intel Xeon).", "Together these used 41 vCPU-hours."]}}